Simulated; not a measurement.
{"kind": "the pinning of a ferroelectric domain wall by a point defect", "material": "Hf₀.₅Zr₀.₅O₂ (ordered, in planes that alternate along c)", "phase": "the polar orthorhombic phase (Pca2₁), with its long axis a, its polar and spacer layers of oxygen stacked along b, and its polar axis c. Its non-polar parent is taken as the cubic fluorite", "condition": "on its own relaxed lattice", "wall": "180° wall on (010), with the tetragonal pattern reversed and the polar layers in register, which is locally Pbca", "domains": "B is A under the operation (a,b,−c) about a cation's site of the cubic fluorite. The tetragonal pattern is the oxygen columns' alternating shift along a.", "route": "As the wall moves, the threefold oxygens pass through the cations' plane, into the next tetrahedron along c. A layer that is half switched shears towards the monoclinic phase, and isn't counted as a form of this wall.", "defect": "W in place of Hf, with a charge of +2", "site": "at (0, 0, 0) of the non-polar parent's cell", "method": "Plane-wave PAW DFT at 0 K, with no applied field and no zero-point energy, in our DFT code, whose builds are named with the runs below. The main method is r²SCAN+rVV10, on whose forces the structures were relaxed. The periodic cell has 168 sites and two walls, and is 35 Å long. Its vectors are held at the clean cell's, midway through a step. The defect repeats every 7.3 Å along the wall, one to 53 Å², and every energy is for that area. A uniform background balances its charge, with no correction. Its images make a charged sheet, whose field can attract a wall that is more polarisable than a domain. One wall was put at 4 places, 5.0 Å apart. At each, the defect began on its own site, wherever the switching had carried that, and its diffusion wasn't searched. Deep in a domain the defect lies 11.3 Å or more from either wall. Each time DFT relaxed it, the learned potential PET-MAD then relaxed 11 shaken copies, and DFT tried the lowest other forms that it found, and those from the wall's other places, if any. PET-MAD also relaxed up to 8 starts each time with one nearby oxygen moved by about 1 Å. DFT tried up to three low forms from those, and any like forms from the other places, short of a hop, which lowered none of the structures. A wall's stated distance leaves out any slide or lean of under a fifth of a step. At its lowest place, the host's moves and any empty site count from a clean cell whose wall lies only about there, which can shift them by 0.1 Å or more. A climbing elastic band joins each place to the next. It began on the clean wall's path, and on another too where PET-MAD found a lower one from other orders of the moving rows. The values in r²SCAN, PBEsol, LDA and HSE06 are single points on the main method's structures, stretched to each one's own lattice, which tend to agree better than separate relaxations would. Our DFT code's energies are on a shifted 2×2×1 k-mesh, at a cutoff of 540 eV (510 in HSE06). Its search for lower electronic states was on for each of those points, which were closed shells, without spin.", "numerical_checks": "For 55 cases in AlN, GaN and ZnO, a cell of 1.5 or 2 times the area, with longer columns, changed 54 bindings by 0.012 eV on average (7% of their mean size, and 0.15 eV at most, though some under 0.04 eV rose by half or more), and one by 0.22 eV, or 46% (GaN's N vacancy with a charge of +3, which took another form in the wider cell). But the barrier through the defect, less the clean wall's, fell in 46 of the 47 that have one, on average by about 100% of its mean size, and in nine enough to change its sign. For three defects in PbTiO₃, at 2.25 times the area, those two changes were 27% and 87%. For six at HfO₂'s Pbca wall, at twice the area, they were 7% and 104%, and for a charged vacancy the second changed sign. At another of HfO₂'s (010) walls three bindings fell by 8 to 38%, most for a charged vacancy that had held the wall partway through a step. So barriers, and such bindings, hold only for the cell that is named. Other walls of fluorites, and the niobates, hadn't been compared so. In 16 cases VASP's bindings on the same structures differed by 4% on average. Three times as many shaken copies changed none of 15 defects in AlN, HfO₂ and PbTiO₃ by over 1 meV, but shakes can miss a lower form altogether. Only fluorites can have had such starts, and the method says if they did. ", "series": ["The 180° wall on (010), with the tetragonal pattern reversed and the polar layers in register, which is locally Pbca, moving so that the threefold oxygens pass through the cations' plane, into the next tetrahedron along c, in Hf₀.₅Zr₀.₅O₂ (ordered, in planes that alternate along c), on its own relaxed lattice, with a defect at (0, 0, 0) of the non-polar parent's cell, in a supercell of 168 sites, changing the defect", "The 180° wall on (010), with the tetragonal pattern reversed and the polar layers in register, which is locally Pbca, moving so that the threefold oxygens pass through the cations' plane, into the next tetrahedron along c, with W in place of a cation, with a charge of +2, at (0, 0, 0) of the non-polar parent's cell, in a supercell of 168 sites, changing the crystal"], "lab_check": "No measured wall energy, barrier or binding energy was found for HfO₂ or ZrO₂, so these values are unchecked. Of the first twelve 180° walls calculated in Hf₀.₅Zr₀.₅O₂, the main method's lowest is the one that is locally Pbca, which is the one that has been imaged (PMC8814215). That is a weak test, since earlier calculations agree. A preprint's line scans find more La at two of HfO₂'s walls than in the domains (arXiv:2603.15041), and our mark, set beforehand, was that La paired with a vacancy binds by over 0.05 eV at more than half of the walls. It does so at four of the six that were calculated, one of them by only 0.07 eV, and the other two give no binding, since the vacancy hops. That too is weak, as it tests only a sign, and our rule for telling a hop was settled after those runs.", "frame": "The wall lies in the xy plane, with the domain A above it and B below, and a step moves it upwards, so that B grows. From the non-polar parent, A's cations are shifted against its anions towards +x, and B's towards −x, and at a 90° wall both towards +z as well. A row is a line of atoms along x.", "meanings": "The binding energy is how far the lowest of the wall's places lies below the defect deep in the domain that it prefers. It's about zero or negative for a defect that repels the wall. The highest climb is the largest rise from any place to a later one as the wall passes, where steps beyond those calculated are taken to have the clean barrier.", "binding_energy_eV": {"r²SCAN+rVV10": -0.01, "r²SCAN": -0.01, "PBEsol": -0.01, "LDA": -0.01, "HSE06": -0.01}, "energy_deep_in_B_less_that_deep_in_A_eV": {"r²SCAN+rVV10": 0.0, "r²SCAN": 0.0, "PBEsol": 0.0, "LDA": 0.001, "HSE06": 0.0}, "clean_wall's_barrier_eV": {"r²SCAN+rVV10": 0.743, "r²SCAN": 0.774, "PBEsol": 0.729, "LDA": 0.766, "HSE06": 0.849}, "barrier_of_the_step_through_the_defect_upwards_and_downwards_eV": {"r²SCAN+rVV10": [0.919, 0.894], "r²SCAN": [0.941, 0.891], "PBEsol": [0.918, 0.901], "LDA": [0.978, 0.988], "HSE06": [1.029, 0.961]}, "highest_climb_to_pass_the_defect_upwards_and_downwards_eV": {"r²SCAN+rVV10": [1.035, 1.035], "r²SCAN": [1.096, 1.096], "PBEsol": [1.007, 1.006], "LDA": [1.044, 1.043], "HSE06": [1.189, 1.189]}, "agreement": "Every method puts the defect's binding energy to the wall within 0.02 of zero. The methods agree on the sign of the barrier of the step through the defect, as the mean of its two directions, less the clean wall's, and span 35% of the largest value. The methods agree on the sign of the highest climb to pass the defect, in the harder direction, less the clean wall's barrier, and span 19% of the largest value.", "as_the_wall_passes": {"states": ["defect deep in A", "wall 8.8 Å below the defect", "top of band 1", "wall 3.8 Å below the defect", "top of band 2", "wall 1.2 Å above the defect", "top of band 3", "wall 6.3 Å above the defect", "defect deep in B"], "energies_eV": {"r²SCAN+rVV10": [0.0, 0.01, 0.944, 0.078, 0.997, 0.103, 1.035, 0.023, 0.0], "r²SCAN": [0.0, 0.01, 0.99, 0.083, 1.024, 0.132, 1.096, 0.025, 0.0], "PBEsol": [0.0, 0.01, 0.928, 0.073, 0.992, 0.09, 1.007, 0.02, 0.0], "LDA": [0.0, 0.01, 0.954, 0.066, 1.044, 0.057, 1.013, 0.018, 0.001], "HSE06": [0.0, 0.01, 1.074, 0.085, 1.114, 0.153, 1.189, 0.026, 0.0]}}, "in_r²SCAN+rVV10": {"clean_wall_energy_mJ_per_m2": -31, "single_domain": {"lattice_Å": {"a": 5.251, "b": 5.039, "c": 5.063}, "change_of_polarisation_as_the_wall_passes_by_Berry_phases_µC_per_cm2": 134.4}, "deep_in_A": {"W in place of Hf": {"distances_to_the_nearest_counter_ions_Å": [1.83, 1.94, 1.94, 1.99, 2.02, 2.15, 2.17, 3.3], "Bader_charge": 3.15}, "furthest_move_of_a_host_atom": "O, by 0.24 Å"}, "deep_in_B": {"W in place of Hf": {"distances_to_the_nearest_counter_ions_Å": [1.83, 1.94, 1.94, 1.99, 2.02, 2.15, 2.17, 3.29], "Bader_charge": 3.15}, "furthest_move_of_a_host_atom": "O, by 0.24 Å"}, "at_the_lowest_of_the_wall's_places": {"W in place of Hf": {"distances_to_the_nearest_counter_ions_Å": [1.83, 1.94, 1.94, 1.99, 2.02, 2.15, 2.17, 3.29], "Bader_charge": 3.15}, "furthest_move_of_a_host_atom": "O, by 0.24 Å"}}, "from_the_last_filled_level_to_the_first_empty_one_on_the_k-mesh_deep_in_A_deep_in_B_and_at_the_lowest_place_eV": {"about": "The charged sheet bends the bands across this cell, which can narrow these by 1 eV or more, and in a squat cell its images can widen them. So they're neither the crystal's gap nor a lone defect's level.", "r²SCAN+rVV10": [2.37, 2.36, 2.37], "HSE06": [3.3, 3.29, 3.3], "with_the_walls_and_no_defect": {"r²SCAN+rVV10": 4.6, "HSE06": 5.72}}, "structure_in_r²SCAN+rVV10": {"about": "The atoms within 3.9 Å of the defect at the lowest of the wall's places, in Å from it.", "atoms": ["W 0.000 0.000 0.000", "O 0.613 -0.828 -1.508", "O 1.202 0.916 1.221", "O -1.200 -1.244 0.890", "O -1.679 0.467 -0.958", "O 0.595 1.679 -0.952", "O 1.207 -1.541 0.898", "O -1.204 1.256 1.303", "O -1.816 -2.138 -1.728", "Zr 2.505 2.306 -0.066", "Zr -2.512 2.324 -0.015", "O 3.259 0.522 -1.027", "Zr -2.537 -0.289 2.390", "Zr 2.547 -0.311 2.394", "O 0.737 -0.884 3.319", "Hf 0.018 -2.620 2.372", "Hf -0.004 2.665 2.376", "Zr -2.520 -0.343 -2.733", "O 0.771 -3.524 -1.058", "Hf 0.001 2.622 -2.741", "Zr 2.598 -0.315 -2.755", "Hf -0.008 -2.695 -2.741", "Zr 2.551 -2.927 -0.015"]}, "run_times": ["r²SCAN+rVV10 relaxation of the unit cell in our DFT code, with starts or steps proposed by the learned potential PET-MAD, and its Berry phases (12 atoms): 55 s on 8 vCPUs (AMD EPYC).", "r²SCAN+rVV10 relaxations and elastic bands of a clean wall in our DFT code, with starts or steps proposed by the learned potential PET-MAD (84 atoms): 2,424 s on 8 vCPUs (AMD EPYC).", "r²SCAN+rVV10 single points in our DFT code, with a search for lower electronic states (84 atoms): 437 s on 8 vCPUs (AMD EPYC).", "r²SCAN+rVV10 relaxations and elastic bands of the clean wall in the defect's cell, in our DFT code, with starts or steps proposed by the learned potential PET-MAD (168 atoms): 2,375 s on 16 vCPUs (AMD EPYC).", "r²SCAN+rVV10 relaxations of the defect with the wall at one place, in our DFT code, with starts or steps proposed by the learned potential PET-MAD, 6 runs (168 atoms): 248 to 1,355 s each on 16 vCPUs (AMD EPYC, AMD EPYC 9755, Intel Xeon).", "r²SCAN+rVV10 relaxations in our DFT code, where the defect's forms at the wall's places differed, from each other's: 16 s on 16 vCPUs (Intel Xeon).", "a search by the learned potential PET-MAD for forms of the defect with one anion moved far, and r²SCAN+rVV10 relaxations in our DFT code of any low ones, 6 runs: 71 to 152 s each on 16 vCPUs (AMD EPYC, AMD EPYC 9755, Intel Xeon, Intel Xeon Platinum 8488C).", "r²SCAN+rVV10 elastic bands of one step of the wall, in our DFT code, with starts or steps proposed by the learned potential PET-MAD, 3 runs (168 atoms): 1,501 to 3,341 s each on 16 vCPUs (Intel Xeon, Intel Xeon 6975P-C).", "r²SCAN+rVV10 single points in our DFT code, with a search for lower electronic states, 2 runs (168 atoms): 890 to 2,023 s each on 16 vCPUs (AMD EPYC).", "r²SCAN relaxation of the unit cell in our DFT code, with starts or steps proposed by the learned potential PET-MAD, and its Berry phases (12 atoms): 61 s on 8 vCPUs (AMD EPYC).", "r²SCAN single points in our DFT code, with a search for lower electronic states, 2 runs (168 atoms): 510 to 2,381 s each on 16 vCPUs (AMD EPYC, Intel Xeon Platinum 8488C).", "PBEsol relaxation of the unit cell in our DFT code, with starts or steps proposed by the learned potential PET-MAD, and its Berry phases (12 atoms): 62 s on 8 vCPUs (AMD EPYC).", "PBEsol single points in our DFT code, with a search for lower electronic states, 2 runs (168 atoms): 117 to 456 s each on 16 vCPUs (AMD EPYC, Intel Xeon 6975P-C).", "LDA relaxation of the unit cell in our DFT code, with starts or steps proposed by the learned potential PET-MAD, and its Berry phases (12 atoms): 55 s on 8 vCPUs (AMD EPYC).", "LDA single points in our DFT code, with a search for lower electronic states, 2 runs (168 atoms): 130 to 728 s each on 16 vCPUs (AMD EPYC, AMD EPYC 9755).", "HSE06 relaxation of the unit cell in our DFT code, with starts or steps proposed by the learned potential PET-MAD (12 atoms): 60 s on 8 vCPUs (AMD EPYC).", "HSE06 single points in our DFT code, with a search for lower electronic states (168 atoms): 93 s on one H200.", "HSE06 single points in our DFT code, with a search for lower electronic states (168 atoms): 166 s on one H100."]}